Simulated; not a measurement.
{"formula": "MgPt6Cu", "space_group": "Fm-3m", "property": "orbital make-up of the electronic states", "method": {"name": "r²SCAN, with Löwdin's projections of the states", "program": "our DFT code", "known_error": "In our tests on 61 crystals, our DFT code and VASP agreed within 0.05 eV on a centre and 1 point on a share nine times in ten, but another choice of orbitals often changes a share by 10 to 60% of itself, and typically moves a centre by 0.1 eV, or by 0.3 for an early metal's d and 0.7 for a metal's p."}, "notes": ["Our DFT code projects the states on free atoms' orbitals, made orthogonal by Löwdin's method, and our own script averages over energy, so counts and shares are approximate.", "A shell's centre is the mean energy of the middle 80% of its filled states, over all its element's atoms, and its marks are the means around their 10% and 90% points. Its count includes its share of the bonds, so a formally empty shell has one too.", "Energies are from the Fermi level, and states are counted down to −12 eV. A shell may have gaps between its marks, so its centre is a mean and needn't be a level. Weight in a distant band can pull a mark far out, and the centre too.", "Densities of states are of both spins, and are converged to about 5%, except beside narrow peaks and in dips. Those at the Fermi level are averaged over about 0.1 eV, so beside a steep edge they take in its tail.", "The rest of the states lies in shells that aren't named, such as most elements' outer s, or in no orbital, as between the atoms. Most metals' empty p shells aren't projected on, so their neighbours' counts and shares take in part of that weight.", "These states are calculated without spin–orbit coupling, which would split Pt 5d."], "caution": "The crystal's structure or ground state is in some doubt; see the notes after the results.", "values": {"filled_shells": {"Pt 5d": {"electrons_per_atom": 9.0, "centre_eV": -3.42, "lower_mark_eV": -5.9, "upper_mark_eV": -1.0}, "Cu 3d": {"electrons_per_atom": 9.7, "centre_eV": -2.3, "lower_mark_eV": -4.1, "upper_mark_eV": -0.9}}, "states_at_the_fermi_level_per_eV_per_atom": 0.78, "mean_states_per_eV_per_atom_in_ranges_from_the_fermi_level": {"−1.5 to 0 eV": 1.09, "−0.3 to 0 eV": 0.67, "0 to 0.3 eV": 0.86, "0 to 1.5 eV": 0.42}, "shares_at_the_fermi_level_percent": {"Pt 5d": 81, "Cu 3d": 4, "the rest": 16}, "states_at_the_fermi_level_per_eV_per_atom_of_its_element": {"Pt 5d": 0.84, "Cu 3d": 0.23}}, "structure": {"cell": {"a": 7.797}, "sites": [["Mg", "4a", 0, 0, 0], ["Pt", "24d", 0, 0.25, 0.25], ["Cu", "4b", 0.5, 0.5, 0.5]], "relaxed_in": "r²SCAN", "starting_structure": "a calculated one, made by putting other elements into a structure from the Materials Project or the Crystallography Open Database and relaxing it with the learned potential PET-OMat"}, "ground_state": {"method": "r²SCAN", "program": "our DFT code", "energy_above_hull_meV_per_atom": 11, "magnetic_order": "none"}, "notes_on_the_results": {"notes": ["Within 1.5 eV of the Fermi level the density of states, per eV and atom and averaged over about 0.1 eV, is highest (1.58) at −0.80 eV. Within 1.5 eV of the Fermi level it is lowest (0.098) at +1.40 eV.", "The remaining notes are on the crystal's structure and ground state.", "Another structure of this formula, one from Alexandria in space group P4/mmm, lies 11 meV per atom below the crystal."]}, "run_times": {"this_property": ["Our DFT code, r²SCAN single point with density of states (8 atoms, 8×8×8 k-mesh, 15×15×15 k-mesh for the density of states): 28 s on 4 vCPUs (AMD EPYC)."]}}